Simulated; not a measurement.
{"conductor": "MoP (WC type)", "boundary": "(21-34) twin boundary", "disorientation_deg": 93, "series": ["The resistance of grain boundaries in MoP (WC type): twins by 180° about the boundary's normal", "The resistance of the (21-34) twin boundary in WC type conductors"], "method": "Landauer transmission at zero bias between two semi-infinite perfect crystals, from plane-wave PAW DFT in our DFT code, in r²SCAN, PBEsol and LAK (the meta-GGA of Lebeda, Aschebrock and Kümmel), all on one structure. The junction's potential comes from a slab of 150 atoms, with about 15 Å or more of each crystal, k-points that span 57 Å or more, Fermi–Dirac occupations at 300 K and no search for lower electronic states. Each crystal's potential comes from a bulk run of its own. The plane waves fade out smoothly around 450 eV in r²SCAN, 300 eV in PBEsol and 570 eV in LAK. The conductance per area, G, is averaged over the electrons' energies at 300 K, with the atoms at rest, and is summed over 333 inequivalent k-points in r²SCAN, which the program refined. With G₁ and G₂ the perfect crystals' ballistic conductances, the specific resistance is 1/G − (1/G₁ + 1/G₂)/2, a formula that takes the arriving electrons' directions to be randomised. 1 fΩ m² is 10⁻¹⁵ Ω m². In r²SCAN, PBEsol and LAK we left out the program's second self-consistent run, at 300 K and on refined k-points.", "structure_found_by": "The clean boundary is flat, ordered and at 0 K. 415 trials on interatomic potentials, ranked by the learned potential PET-MAD, proposed its forms, at the crystal's own composition. r²SCAN relaxed the best in a periodic bicrystal, whose boundaries are about 12 Å apart, and this is the lowest that ended soundly, or the simplest that ties with it. It was then set between two perfect crystals at r²SCAN's lattice, which were held at the offset of that bicrystal's grains, and r²SCAN relaxed the 18 Å between them again, in a slab with about 7 Å or more of each.", "tests": "On 15 ordered grain boundaries in 11 conductors, 25 Å of each crystal in the slab changed the resistance by at most 0.5%. Relaxing a region about 10 Å thicker around each of those boundaries changed its resistance by at most 2%. As a second code, SIESTA with TBtrans repeated 200 of our smaller ordered boundaries in PBEsol, on the same structures and by the same formula. Of those, 95 had a guest, and 183 were drawn at random. It gave no result on 2 more. Our DFT code's whole resistance differed from SIESTA's by a median 1.3%, and by at most 20%.", "lab_check": "We found no usable measurement of the resistance of a boundary or fault in such a compound. On elemental metals' clean boundaries this method missed its lab check, as in earlier studies, since real polycrystals resisted up to several times as much.", "results": {"r²SCAN": {"specific_resistance_fOhm_m2": 1.84, "conductance_per_fOhm_m2": 0.3087, "perfect_crystal's_ballistic_conductance_per_fOhm_m2": 0.713, "percent_of_channels_reflected": 56.7, "program's_estimate_of_the_k_sum's_error_in_the_conductance_percent": 0.7}, "PBEsol": {"specific_resistance_fOhm_m2": 1.75, "conductance_per_fOhm_m2": 0.3204, "perfect_crystal's_ballistic_conductance_per_fOhm_m2": 0.73, "percent_of_channels_reflected": 56.1, "program's_estimate_of_the_k_sum's_error_in_the_conductance_percent": 0.7}, "LAK": {"specific_resistance_fOhm_m2": 1.95, "conductance_per_fOhm_m2": 0.2961, "perfect_crystal's_ballistic_conductance_per_fOhm_m2": 0.698, "percent_of_channels_reflected": 57.6, "program's_estimate_of_the_k_sum's_error_in_the_conductance_percent": 0.8}}, "range_across_methods_as_percent_of_their_mean": 10.6, "resistivity_that_one_such_boundary_across_a_line_every_10_nm_would_add_uOhm_cm": {"r²SCAN": 18.4, "PBEsol": 17.5, "LAK": 19.5}, "copper_calculated_likewise": {"boundary": "Σ5 (210)[001] symmetric tilt boundary", "specific_resistance_fOhm_m2": {"r²SCAN": 0.142, "PBEsol": 0.14, "LAK": 0.146}, "this_boundary's_over_that": {"r²SCAN": 13, "PBEsol": 12, "LAK": 13}}, "the_boundary": {"about": "In r²SCAN, for the clean boundary in the periodic bicrystal. A bond joins unlike atoms within 3.07 Å. An atom is disturbed if its neighbours lie, as a root mean square, over a tenth of the shortest bond from their places in either grain.", "lattice_constants_A": [3.235, 3.235, 3.181], "energy_J_m2": 1.848, "excess_volume_A3_per_A2": 0.31, "repeat's_area_A2": 45.3, "the_boundary's_plane_is": "no mirror or glide plane", "disturbed_atoms_per_nm2": 35.3, "net_bonds_missing_per_nm2": 11.0, "shortest_distances_A": {"bicrystal": {"Mo–Mo": 2.9, "Mo–P": 2.32, "P–P": 2.25}, "bulk": {"Mo–Mo": 3.18, "Mo–P": 2.45, "P–P": 3.18}}}, "its_electrons": {"method": "r²SCAN", "percent_reflected_at_0.15_eV_below_the_Fermi_level_at_it_and_0.15_eV_above": [57, 57, 58], "least_and_most_Bader_charge_e": {"between_the_crystals": {"Mo": [0.72, 0.82], "P": [-0.91, -0.53]}, "in_the_lower_crystal": {"P": -0.81, "Mo": 0.81}}}, "structure": {"repeat_in_the_plane_A": [[6.4437, 0.0, 0.0], [-1.5706, 7.0371, 0.0]], "lower_crystal": {"fills_the_heights_below_A": 3.417, "vectors_A": [[-6.4437, 0.0, 0.0], [1.5706, -7.0371, 0.0], [2.4365, 2.0312, 0.6359]], "atoms_A": [["Mo", 4.871, 4.512, 6.173], ["P", 5.71, 5.419, 8.293]]}, "atoms_between_A": [["Mo", -0.004, 3.425, 3.629], ["P", 4.843, 5.279, 3.838], ["Mo", 2.435, 5.457, 4.265], ["P", 2.409, 0.27, 4.475], ["Mo", -0.003, 0.45, 4.909], ["P", 4.841, 2.301, 5.118], ["Mo", 2.424, 2.484, 5.53], ["P", 0.831, 4.337, 5.739], ["Mo", 4.87, 4.521, 6.167], ["P", 3.266, 6.355, 6.396], ["Mo", 0.864, 6.539, 6.804], ["P", 0.832, 1.355, 7.046], ["Mo", 4.848, 1.535, 7.445], ["P", 3.262, 3.402, 7.64], ["Mo", 0.859, 3.606, 8.058], ["P", -0.754, 5.46, 8.293], ["Mo", 3.301, 5.599, 8.726], ["P", 3.253, 0.359, 8.952], ["Mo", 0.872, 0.61, 9.367], ["P", 5.696, 2.488, 9.513], ["Mo", 3.213, 2.59, 9.954], ["P", 1.718, 4.467, 10.188], ["Mo", -0.65, 4.725, 10.588], ["P", 4.118, 6.504, 11.034], ["Mo", 1.717, 6.713, 11.28], ["P", 1.645, 1.684, 11.677], ["Mo", 5.659, 1.754, 11.744], ["P", 4.078, 3.641, 11.839], ["P", 0.847, 4.882, 12.896], ["Mo", -0.753, 6.701, 12.954], ["Mo", 3.218, 4.848, 13.66], ["P", 4.895, 2.85, 13.779], ["Mo", 0.881, 2.637, 14.046], ["P", 2.515, 0.803, 14.251], ["Mo", 4.858, 0.63, 14.706], ["P", 4.897, 5.856, 14.986], ["Mo", 0.865, 5.648, 15.399], ["P", 2.424, 3.775, 15.593], ["Mo", 4.866, 3.646, 16.064], ["P", 0.005, 1.78, 16.21], ["Mo", 2.414, 1.568, 16.646], ["P", 2.451, 6.769, 16.866], ["Mo", 4.858, 6.608, 17.298], ["P", 0.033, 4.756, 17.502], ["Mo", 2.438, 4.546, 17.935], ["P", 4.028, 2.699, 18.143], ["Mo", 0.005, 2.529, 18.565], ["P", 1.593, 0.685, 18.774], ["Mo", 4.002, 0.492, 19.199], ["P", 4.034, 5.675, 19.418], ["Mo", 0.0, 5.504, 19.834], ["P", 1.599, 3.648, 20.05], ["Mo", 4.008, 3.464, 20.472], ["P", 5.608, 1.619, 20.682], ["Mo", 1.573, 1.437, 21.11], ["P", 1.601, 6.624, 21.324]], "upper_crystal": {"fills_the_heights_above_A": 21.532, "vectors_A": [[6.4437, 0.0, 0.0], [-1.5706, 7.0371, 0.0], [-2.4365, -2.0312, 0.6359]], "atoms_A": [["Mo", 0.002, 2.525, 18.564], ["P", -0.837, 1.619, 20.684]]}}, "run_times": ["r²SCAN relaxation between two leads, in our DFT code (100 atoms): 14 s on one H100.", "r²SCAN transmission in our DFT code (150 atoms): 106 s on one H100.", "PBEsol transmission in our DFT code (150 atoms): 109 s on one H100.", "LAK transmission in our DFT code (150 atoms): 151 s on one H100."]}